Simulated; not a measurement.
{"material": "amorphous SiO₂/largely crystalline HfO₂ with an oxide layer of 75% Pm and 25% Pb", "family": "dipole layers between amorphous silica and largely crystalline hafnia", "design": {"dopant": "Pm", "codopant": "Pb", "share": 25}, "added_cations_1e14_per_cm2": {"Pb": 1.81, "Pm": 5.44}, "method": "Learned potentials made this structure. NEP89 quenched the two films, and PET-MAD relaxed them, and then, with every mass set to 25 u, melted the middle of the stack at 5000 K, held it at 3200 K for 4.5 ps, cooled it to 1400 K in 9 ps and then to 100 K, and relaxed it. r²SCAN in our DFT code at 500 eV (PAW, Γ point, dipole correction) then relaxed it for up to 12 steps, towards 0.12 eV/Å. Atoms tagged 0 stayed where the potentials put them, and those tagged 2 moved as one body. The undoped stacks' and crystalline oxides' values were calculated beforehand in our DFT code, with the same PAW files. A threshold shift is the vacuum step of a blank, which is the same stack with a layer of HfO₂, less this stack's. The learned potential is poor for open 4f shells, so it melted La in place of Pm, and only the DFT relaxation tells the two apart. There Pm is trivalent, with its 4f electrons held in the core, so their levels are left out of the gap.", "check_against_measurements": "This method missed its check: for six elements, differences between mean shifts were 0.32 V off, where 0.25 was allowed and predicting no change gives 0.44. That supports a large change's direction, and not its size. The other quantities are unchecked. No measured shift was compared for Pb. No measured shift was compared for Pm.", "limits": "There is no silicon channel, gate metal or fixed charge, and the layer was put at the interface by hand. The potentials have no explicit long-range electrostatics. PET-MAD's energies favour large dipoles more than r²SCAN's do, so it probably exaggerates differences between layers. The slab's free faces can set its gap. The melt's height is fixed by an assumed volume for each oxide, which the added thickness mostly repeats.", "note": "This is one small glass. Its step scatters from glass to glass by 0.6 to 1.2 V, depending on the layer, so only the mean of many is a prediction. A state's shares are as our DFT code divides it among the atoms, and another division would give other shares.", "caution": "Some of these results are doubtful; see the notes after them.", "zero_of_the_shifts": "The blank only adds HfO₂ to HfO₂, which should shift nothing, yet its vacuum step lies 0.26 ± 0.05 V from that of the stack with no layer, for an unknown cause. So the zero of these shifts is unsure by about that much, and those from the blank were mostly more negative than the measured ones.", "threshold_shift_of_all_cells_V": {"mean": -0.621, "standard_error": 0.069, "cells": 128, "mean_from_the_stack_with_no_layer": -0.356}, "r2SCAN": {"vacuum_step_hafnia_less_silica_eV": -0.581, "slab_gap_eV": 3.508, "highest_filled_state_shares": {"Si": 0.01, "O": 0.74, "Hf": 0.03, "Pb": 0.21, "Pm": 0.01}, "lowest_empty_state_shares": {"Si": 0.04, "O": 0.4, "Hf": 0.02, "Pb": 0.43, "Pm": 0.11}, "threshold_shift_V": -0.892, "largest_force_left_eV_per_angstrom": 0.152, "dopants": {"Pb": {"effective_coordination_number": 3.56, "oxygen_bond_angstrom": 2.348, "share_of_its_oxygens_on_Si": 0.62, "share_of_its_oxygens_on_Hf": 0.5}, "Pm": {"effective_coordination_number": 4.86, "oxygen_bond_angstrom": 2.346, "share_of_its_oxygens_on_Si": 0.45, "share_of_its_oxygens_on_Hf": 0.69}}, "Si_O_Si_bridges": 39, "oxygens_on_one_Si": 17, "O_O_bonds": 0}, "structure_from_the_learned_potentials": {"cell_angstrom": [10.5, 10.5, 29.0], "elements": "Si Si O O O O O Si O O Si O O O Si O O O Si O O Si Si O O O O Si O O O O Si O Si O Si O Si O O O O O Si O Si Si Si O O Si Si O O O O O O Si O O O O O Si O Si Si O Si O O O O Hf O Hf Hf Hf O O O O O O Hf Hf Hf O O O Hf Hf Hf O O O O O Hf O O O O Hf Hf O O Hf O Hf O O O Hf Hf O O O Hf Hf O O Hf O Hf Hf O Hf O Hf O O O O O O O O O O O O Pb Pm O Pm Pm O O O O Pb O O Pm Pm O O O Pm O", "tags": "0001110101000000110010010001101100011110110111111000000001011011000101102221221221121121121221121121222211112222121212121211112221221111111122221111111111111111111", "positions_angstrom": [[7.484, 8.54, 5.999], [7.099, 0.85, 5.988], [1.597, 6.34, 5.657], [0.874, 8.109, 17.874], [3.597, 4.642, 9.336], [9.003, 9.828, 11.834], [4.735, 9.194, 8.666], [1.55, 7.942, 10.96], [6.748, 2.186, 5.121], [2.149, 0.966, 12.566], [2.865, 2.581, 6.124], [6.34, 3.605, 7.232], [8.898, 7.745, 6.046], [1.711, 3.65, 5.687], [1.023, 4.974, 6.298], [5.766, 0.5, 6.887], [10.498, 1.978, 14.186], [4.753, 5.258, 11.646], [5.43, 6.338, 5.763], [4.28, 2.982, 5.484], [5.209, 2.83, 10.301], [6.027, 9.98, 8.138], [9.657, 0.68, 7.818], [10.091, 2.778, 11.276], [5.428, 6.012, 7.378], [2.886, 7.628, 7.614], [1.308, 4.886, 7.9], [9.619, 3.233, 14.816], [2.619, 8.715, 10.04], [9.919, 5.189, 6.107], [6.431, 0.463, 9.38], [5.993, 7.233, 13.163], [6.574, 5.019, 8.015], [10.076, 2.051, 8.612], [5.82, 3.424, 5.691], [1.693, 2.926, 9.85], [5.885, 1.376, 10.624], [9.267, 4.195, 13.587], [4.144, 9.913, 15.16], [6.456, 7.503, 5.333], [4.624, 0.532, 11.261], [9.198, 5.76, 10.326], [7.07, 8.876, 7.547], [4.255, 5.345, 14.304], [4.891, 4.418, 10.288], [6.32, 4.94, 9.603], [5.37, 5.784, 13.151], [3.755, 0.946, 12.578], [9.775, 9.854, 10.435], [3.097, 2.569, 7.724], [2.08, 8.963, 5.528], [1.762, 10.338, 6.358], [2.645, 7.499, 6.009], [8.332, 1.097, 7.008], [2.472, 10.2, 7.802], [7.482, 9.965, 5.187], [10.321, 6.966, 8.057], [1.308, 6.421, 10.371], [4.007, 6.961, 5.32], [10.317, 6.636, 9.674], [1.485, 8.329, 12.47], [2.395, 1.121, 5.603], [9.187, 10.088, 8.942], [8.352, 10.212, 15.329], [0.201, 0.15, 6.687], [9.241, 6.435, 6.936], [7.943, 5.784, 7.627], [0.326, 2.055, 10.062], [3.154, 8.936, 8.536], [10.473, 8.329, 10.268], [2.397, 3.791, 8.657], [5.884, 4.93, 5.035], [5.61, 4.181, 21.948], [5.612, 7.681, 21.942], [8.137, 0.687, 22.143], [7.656, 7.615, 19.435], [8.134, 7.686, 22.14], [4.353, 0.681, 23.526], [0.86, 0.73, 19.65], [9.603, 4.183, 23.538], [2.883, 7.678, 22.133], [2.874, 0.563, 18.526], [3.217, 3.313, 15.535], [0.362, 0.694, 21.944], [6.38, 1.614, 14.43], [9.485, 6.626, 19.755], [4.354, 4.179, 23.531], [3.415, 2.189, 17.263], [9.537, 9.624, 17.032], [5.643, 2.433, 23.906], [8.508, 2.679, 15.883], [0.359, 4.181, 21.955], [9.603, 7.684, 23.527], [5.105, 3.27, 14.593], [2.136, 4.207, 19.274], [3.204, 2.427, 23.96], [1.774, 6.032, 20.284], [9.618, 9.798, 19.492], [0.395, 9.436, 23.889], [1.743, 2.441, 20.372], [1.771, 9.432, 22.422], [0.361, 7.68, 21.944], [2.887, 0.684, 22.135], [3.204, 9.429, 23.947], [6.033, 6.782, 18.684], [6.936, 1.106, 16.354], [2.18, 9.493, 17.126], [0.167, 4.47, 18.821], [8.453, 5.939, 23.959], [9.606, 0.685, 23.529], [5.614, 0.691, 21.946], [1.767, 2.431, 22.434], [2.936, 5.352, 17.751], [5.643, 9.432, 23.893], [4.151, 2.432, 13.06], [7.019, 5.934, 22.431], [9.874, 2.905, 17.614], [8.135, 4.184, 22.152], [3.844, 8.674, 18.034], [3.205, 5.934, 23.957], [0.699, 7.665, 19.788], [7.022, 9.436, 22.43], [5.676, 9.864, 15.718], [5.494, 2.676, 16.618], [7.972, 0.726, 19.573], [1.731, 9.418, 20.307], [4.352, 7.678, 23.521], [1.767, 5.928, 22.434], [8.456, 9.434, 23.958], [9.142, 4.557, 20.108], [0.394, 5.936, 23.905], [7.019, 2.435, 22.436], [8.269, 3.97, 18.402], [1.572, 2.853, 17.715], [8.601, 0.967, 17.613], [8.19, 8.256, 17.646], [7.388, 5.666, 20.386], [6.235, 0.618, 18.337], [7.007, 9.417, 20.271], [0.597, 0.385, 17.63], [8.455, 2.434, 23.965], [5.643, 5.932, 23.898], [0.395, 2.431, 23.908], [2.884, 4.18, 22.149], [5.288, 7.474, 16.725], [2.193, 5.345, 15.791], [4.306, 10.255, 13.577], [8.118, 4.032, 11.709], [6.959, 10.112, 13.33], [3.235, 8.612, 15.458], [9.72, 2.057, 19.593], [0.072, 4.041, 15.895], [7.082, 1.596, 11.664], [1.418, 3.162, 12.833], [0.491, 0.463, 10.486], [3.261, 0.548, 15.933], [5.947, 4.208, 19.13], [4.569, 10.016, 19.722], [6.394, 4.477, 13.457], [7.146, 2.439, 20.345], [0.522, 9.293, 15.652], [0.4, 10.144, 13.605], [3.939, 3.161, 18.976]]}, "structure_after_r2SCAN": {"cell_angstrom": [10.5, 10.5, 29.0], "elements": "Si Si O O O O O Si O O Si O O O Si O O O Si O O Si Si O O O O Si O O O O Si O Si O Si O Si O O O O O Si O Si Si Si O O Si Si O O O O O O Si O O O O O Si O Si Si O Si O O O O Hf O Hf Hf Hf O O O O O O Hf Hf Hf O O O Hf Hf Hf O O O O O Hf O O O O Hf Hf O O Hf O Hf O O O Hf Hf O O O Hf Hf O O Hf O Hf Hf O Hf O Hf O O O O O O O O O O O O Pb Pm O Pm Pm O O O O Pb O O Pm Pm O O O Pm O", "tags": "0001110101000000110010010001101100011110110111111000000001011011000101102221221221121121121221121121222211112222121212121211112221221111111122221111111111111111111", "positions_angstrom": [[7.484, 8.54, 5.999], [7.099, 0.85, 5.988], [1.597, 6.34, 5.657], [1.258, 8.38, 17.828], [3.628, 4.669, 9.289], [9.151, 9.883, 11.847], [4.735, 9.194, 8.666], [1.583, 7.932, 10.97], [6.748, 2.186, 5.121], [2.464, 0.817, 12.578], [2.865, 2.581, 6.124], [6.34, 3.605, 7.232], [8.898, 7.745, 6.046], [1.711, 3.65, 5.687], [1.023, 4.974, 6.298], [5.766, 0.5, 6.887], [10.853, 1.968, 14.003], [4.746, 5.203, 11.604], [5.43, 6.338, 5.763], [4.28, 2.982, 5.484], [5.109, 2.764, 10.184], [6.027, 9.98, 8.138], [9.657, 0.68, 7.818], [10.234, 2.748, 11.286], [5.428, 6.012, 7.378], [2.886, 7.628, 7.614], [1.308, 4.886, 7.9], [9.979, 3.186, 14.69], [2.631, 8.712, 10.038], [9.919, 5.189, 6.107], [6.536, 0.476, 9.308], [6.084, 7.23, 13.007], [6.574, 5.019, 8.015], [10.076, 2.051, 8.612], [5.82, 3.424, 5.691], [1.75, 2.914, 9.82], [6.015, 1.436, 10.532], [9.466, 4.167, 13.556], [4.72, 9.816, 15.134], [6.456, 7.503, 5.333], [4.916, 0.44, 11.235], [9.246, 5.722, 10.29], [7.07, 8.876, 7.547], [4.492, 5.241, 14.227], [4.912, 4.37, 10.252], [6.358, 4.879, 9.599], [5.503, 5.774, 13.028], [4.076, 0.812, 12.576], [9.873, 9.863, 10.422], [3.097, 2.569, 7.724], [2.08, 8.963, 5.528], [1.762, 10.338, 6.358], [2.645, 7.499, 6.009], [8.332, 1.097, 7.008], [2.472, 10.2, 7.802], [7.482, 9.965, 5.187], [10.321, 6.966, 8.057], [1.34, 6.416, 10.377], [4.007, 6.961, 5.32], [10.356, 6.631, 9.67], [1.5, 8.35, 12.468], [2.395, 1.121, 5.603], [9.233, 10.082, 8.949], [8.919, 10.197, 15.106], [0.201, 0.15, 6.687], [9.241, 6.435, 6.936], [7.943, 5.784, 7.627], [0.387, 2.04, 10.028], [3.154, 8.936, 8.536], [10.503, 8.314, 10.271], [2.429, 3.807, 8.642], [5.884, 4.93, 5.035], [6.214, 4.151, 21.813], [6.216, 7.652, 21.806], [8.741, 0.658, 22.007], [8.2, 7.528, 19.283], [8.738, 7.656, 22.004], [4.957, 0.651, 23.39], [1.373, 0.734, 19.615], [10.207, 4.154, 23.402], [3.487, 7.648, 21.997], [3.405, 0.597, 18.476], [3.838, 3.099, 15.451], [0.967, 0.664, 21.809], [6.893, 1.588, 14.282], [10.088, 6.611, 19.578], [4.959, 4.149, 23.396], [4.144, 2.159, 17.241], [10.114, 9.652, 17.011], [6.247, 2.403, 23.77], [9.003, 2.559, 15.83], [0.963, 4.152, 21.819], [10.207, 7.654, 23.391], [5.594, 3.19, 14.426], [2.759, 4.233, 19.146], [3.808, 2.397, 23.825], [2.382, 6.026, 20.152], [10.16, 9.924, 19.423], [0.999, 9.406, 23.753], [2.316, 2.454, 20.217], [2.376, 9.402, 22.286], [0.965, 7.65, 21.808], [3.491, 0.654, 22.0], [3.808, 9.399, 23.811], [6.609, 6.613, 18.562], [7.441, 1.059, 16.231], [2.731, 9.586, 17.065], [0.775, 4.386, 18.671], [9.058, 5.909, 23.824], [10.211, 0.655, 23.394], [6.218, 0.662, 21.811], [2.371, 2.402, 22.299], [3.475, 5.548, 17.638], [6.247, 9.402, 23.758], [4.515, 2.305, 13.005], [7.623, 5.904, 22.295], [10.5, 2.759, 17.49], [8.739, 4.155, 22.016], [4.218, 8.604, 18.115], [3.809, 5.904, 23.822], [1.286, 7.63, 19.683], [7.626, 9.406, 22.294], [6.285, 9.806, 15.546], [6.122, 2.696, 16.495], [8.461, 0.7, 19.481], [2.286, 9.41, 20.206], [4.956, 7.649, 23.385], [2.371, 5.899, 22.298], [9.06, 9.405, 23.822], [9.748, 4.438, 19.948], [0.998, 5.906, 23.77], [7.623, 2.405, 22.301], [8.862, 3.9, 18.249], [2.334, 3.06, 17.457], [9.032, 0.887, 17.546], [8.807, 8.277, 17.584], [8.023, 5.595, 20.259], [6.608, 0.636, 18.254], [7.536, 9.362, 20.111], [1.047, 0.729, 17.546], [9.059, 2.404, 23.829], [6.247, 5.903, 23.762], [0.999, 2.401, 23.773], [3.488, 4.15, 22.013], [5.224, 6.993, 16.871], [2.632, 4.898, 15.743], [4.74, 10.157, 13.542], [8.344, 4.015, 11.669], [7.293, 10.057, 13.332], [3.751, 8.592, 15.505], [10.238, 2.106, 19.539], [0.523, 3.935, 15.73], [7.274, 1.857, 11.421], [1.779, 3.053, 12.642], [0.61, 0.45, 10.422], [3.969, 0.503, 15.959], [6.659, 4.168, 19.02], [5.115, 10.014, 19.614], [6.63, 4.519, 13.217], [7.71, 2.447, 20.219], [1.118, 9.524, 15.609], [0.565, 10.175, 13.604], [4.588, 3.304, 18.865]]}, "notes_on_the_results": {"known_limit": "Where our DFT code holds a lanthanide's 4f shell in the core, it uses pslibrary's PAW files with an added f projector. That projector was set by agreement with VASP, so a repeat in VASP isn't wholly independent. "}, "run_times": ["melt and quench of 2 cells with the learned potential PET-MAD, 64 runs (163 atoms): 2,333 to 4,987 s each on 4 vCPUs (AMD EPYC, Intel Xeon).", "r²SCAN relaxation in our DFT code, 128 runs (163 atoms): 156 to 1,598 s each on 16 vCPUs (AMD EPYC, Intel Xeon).", "HSE06 single point in our DFT code, 4 runs (163 atoms): 1,265 to 1,348 s each on 16 vCPUs (AMD EPYC, Intel Xeon)."]}